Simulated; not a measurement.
{"material": "amorphous Al₀.₇Nb₀.₃O₁.₈ on 4H-SiC", "family": "amorphous insulators on GaN and silicon carbide", "design": {"channel": "4H-SiC", "host": "Al", "guest": "Nb", "share": 0.3, "nitrogen": 0}, "what": "one periodic stack of amorphous Al₀.₇Nb₀.₃O₁.₈ and 4H-SiC(0001), with two interfaces", "formula": "Al28Nb12C120H24O84Si120", "method": "Quenched from the melt with the learned potential PET-MAD, and partly relaxed in r²SCAN with the channel's inner planes held. The barriers use this stack's line-up, HSE06 edges for the channel, and dielectric-dependent PBE0 edges for the vibrating glass. The channel is two mirrored halves, whose backs are capped with hydrogen and face each other across a gap.", "check_against_measurements": {"summary": "Barriers for holes were compared with 18 photoemission values from three groups, mostly of simple oxides on GaN. A change of insulator within one group's values was 0.63 eV off, against 1.03 eV for predicting no change, but among the metal oxides alone it was hardly better than predicting no change. Barriers for electrons failed the same check (1.6 eV off, no better than no change), and oxynitrides, the interface's own dipole and the other properties are unchecked.", "properties": {"barrier for holes": {"bar": "missed, with an error in a change of 0.63 eV, where 0.5 was allowed and predicting no change gives 1.03", "least_change_taken_as_resolved": "0.65 eV"}}, "failed": {"barrier for electrons": "an error in a change of 1.63 eV, against a bar of 0.50 and 1.60 for predicting no change"}}, "known_limit": "Against 12 measured cases on GaN and SiC, ten of this method's conduction edges were within about 0.8 eV, as often high as low. MgO's was about 3 eV too low, and that of an oxide of Al and Ti 1.5 eV too high. So a change in the barrier for electrons between insulators was no better than predicting none.", "caveats": ["By our own rule, a cell is partly crystallised if its cations' strongest Bragg peak is over half a perfect crystal's. Glassy ones have 0.15 to 0.4 of it, and some lie between.", "The hybrid's gaps of these glasses can miss those of real films by about 2 eV either way. Silica's is 9.9 eV against a measured 8.9 (Afanas'ev and Stesmans, 2000), and MgO's barriers on GaN are 2.3 eV for holes and 0.1 for electrons, against a measured 1.2 and 2.8 (Supardan and colleagues, 2019)."], "against_photoemission": "This very pair wasn't compared. In the check's Al₂O₃ on 4H-SiC, the insulator's conduction edge over the channel's valence edge is 0.82 eV below one group's measured value, and the barrier for holes is 0.71 eV above one group's measured value. This design may miss by another amount.", "quench_ps": 13.8, "partly_crystallised": false, "strongest_bragg_peak_of_the_cations": 0.362, "barriers_ev": {"electrons": 0.366, "holes": 2.491}, "r2scan_gap_at_one_k_point_ev": 2.0, "largest_force_left_ev_angstrom": 0.081, "structure_from_learned_potential": {"lattice_angstrom": [[9.228, 5.328, 0.0], [-9.228, 5.328, 0.0], [0.0, 0.0, 44.87]], "sites_fractional": [["Si", 1.0, 0.5037, 0.6102], ["Si", 0.1643, 0.8342, 0.6104], ["Si", 0.0005, 0.0001, 0.6092], ["Si", 0.1642, 0.3387, 0.6152], ["Si", 0.3412, 0.6729, 0.6138], ["Si", 0.334, 0.1693, 0.6101], ["Si", 0.5044, 0.5059, 0.6126], ["Si", 0.6694, 0.8357, 0.6087], ["Si", 0.4988, 0.0018, 0.6114], ["Si", 0.6727, 0.3396, 0.6127], ["Si", 0.8327, 0.6701, 0.6083], ["Si", 0.8335, 0.1644, 0.612], ["C", 0.1714, 0.6699, 0.598], ["C", 0.3328, 0.0011, 0.5968], ["C", 0.1677, 0.1723, 0.5981], ["C", 0.3338, 0.5021, 0.5993], ["C", 0.5024, 0.8379, 0.5969], ["C", 0.5029, 0.3366, 0.5984], ["C", 0.6663, 0.6685, 0.5952], ["C", 0.835, 0.0018, 0.5955], ["C", 0.667, 0.1688, 0.5985], ["C", 0.8337, 0.5031, 0.5959], ["C", 0.0012, 0.8344, 0.5952], ["C", 0.9991, 0.3344, 0.5979], ["Si", 0.168, 0.6672, 0.5553], ["Si", 0.3333, 0.9999, 0.5547], ["Si", 0.167, 0.1687, 0.5553], ["Si", 0.3329, 0.5001, 0.5562], ["Si", 0.5, 0.834, 0.5548], ["Si", 0.5008, 0.3343, 0.5555], ["Si", 0.6661, 0.6666, 0.554], ["Si", 0.8335, 0.0004, 0.5542], ["Si", 0.6668, 0.1671, 0.5555], ["Si", 0.833, 0.5, 0.5544], ["Si", 0.0003, 0.8333, 0.5539], ["Si", 0.0001, 0.3332, 0.5555], ["C", 0.1667, 0.5, 0.5407], ["C", 0.3333, 0.8333, 0.5407], ["C", 0.1667, 1.0, 0.5407], ["C", 0.3333, 0.3333, 0.5407], ["C", 0.5, 0.6667, 0.5407], ["C", 0.5, 0.1667, 0.5407], ["C", 0.6667, 0.5, 0.5407], ["C", 0.8333, 0.8333, 0.5407], ["C", 0.6667, 1.0, 0.5407], ["C", 0.8333, 0.3333, 0.5407], ["C", 0.0, 0.6667, 0.5407], ["C", 0.0, 0.1667, 0.5407], ["Si", 0.1667, 0.5, 0.4985], ["Si", 0.3333, 0.8333, 0.4985], ["Si", 0.1667, 1.0, 0.4985], ["Si", 0.3333, 0.3333, 0.4985], ["Si", 0.5, 0.6667, 0.4985], ["Si", 0.5, 0.1667, 0.4985], ["Si", 0.6667, 0.5, 0.4985], ["Si", 0.8333, 0.8333, 0.4985], ["Si", 0.6667, 1.0, 0.4985], ["Si", 0.8333, 0.3333, 0.4985], ["Si", 0.0, 0.6667, 0.4985], ["Si", 0.0, 0.1667, 0.4985], ["C", 0.1667, 0.6667, 0.4845], ["C", 0.3333, 0.0, 0.4845], ["C", 0.1667, 0.1667, 0.4845], ["C", 0.3333, 0.5, 0.4845], ["C", 0.5, 0.8333, 0.4845], ["C", 0.5, 0.3333, 0.4845], ["C", 0.6667, 0.6667, 0.4845], ["C", 0.8333, 0.0, 0.4845], ["C", 0.6667, 0.1667, 0.4845], ["C", 0.8333, 0.5, 0.4845], ["C", 0.0, 0.8333, 0.4845], ["C", 0.0, 0.3333, 0.4845], ["Si", 0.1667, 0.6667, 0.4424], ["Si", 0.3333, 0.0, 0.4424], ["Si", 0.1667, 0.1667, 0.4424], ["Si", 0.3333, 0.5, 0.4424], ["Si", 0.5, 0.8333, 0.4424], ["Si", 0.5, 0.3333, 0.4424], ["Si", 0.6667, 0.6667, 0.4424], ["Si", 0.8333, 0.0, 0.4424], ["Si", 0.6667, 0.1667, 0.4424], ["Si", 0.8333, 0.5, 0.4424], ["Si", 0.0, 0.8333, 0.4424], ["Si", 0.0, 0.3333, 0.4424], ["C", 1.0, 0.5, 0.4285], ["C", 0.1667, 0.8333, 0.4285], ["C", 0.0, 0.0, 0.4285], ["C", 0.1667, 0.3333, 0.4285], ["C", 0.3333, 0.6667, 0.4285], ["C", 0.3333, 0.1667, 0.4285], ["C", 0.5, 0.5, 0.4285], ["C", 0.6667, 0.8333, 0.4285], ["C", 0.5, 1.0, 0.4285], ["C", 0.6667, 0.3333, 0.4285], ["C", 0.8333, 0.6667, 0.4285], ["C", 0.8333, 0.1667, 0.4285], ["Si", 1.0, 0.5, 0.3863], ["Si", 0.1667, 0.8333, 0.3863], ["Si", 0.0, 0.0, 0.3863], ["Si", 0.1667, 0.3333, 0.3863], ["Si", 0.3333, 0.6667, 0.3863], ["Si", 0.3333, 0.1667, 0.3863], ["Si", 0.5, 0.5, 0.3863], ["Si", 0.6667, 0.8333, 0.3863], ["Si", 0.5, 1.0, 0.3863], ["Si", 0.6667, 0.3333, 0.3863], ["Si", 0.8333, 0.6667, 0.3863], ["Si", 0.8333, 0.1667, 0.3863], ["C", 0.1667, 0.6667, 0.3722], ["C", 0.3333, 0.0, 0.3722], ["C", 0.1667, 0.1667, 0.3722], ["C", 0.3333, 0.5, 0.3722], ["C", 0.5, 0.8333, 0.3722], ["C", 0.5, 0.3333, 0.3722], ["C", 0.6667, 0.6667, 0.3722], ["C", 0.8333, 0.0, 0.3722], ["C", 0.6667, 0.1667, 0.3722], ["C", 0.8333, 0.5, 0.3722], ["C", 0.0, 0.8333, 0.3722], ["C", 0.0, 0.3333, 0.3722], ["H", 0.1667, 0.6667, 0.3484], ["H", 0.3333, 0.0, 0.3484], ["H", 0.1667, 0.1667, 0.3484], ["H", 0.3333, 0.5, 0.3484], ["H", 0.5, 0.8333, 0.3484], ["H", 0.5, 0.3333, 0.3484], ["H", 0.6667, 0.6667, 0.3484], ["H", 0.8333, 0.0, 0.3484], ["H", 0.6667, 0.1667, 0.3484], ["H", 0.8333, 0.5, 0.3484], ["H", 0.0, 0.8333, 0.3484], ["H", 0.0, 0.3333, 0.3484], ["Si", 0.002, 0.5027, 0.9992], ["Si", 0.1669, 0.834, 0.0001], ["Si", 0.9987, 0.9967, 0.0006], ["Si", 0.1596, 0.3285, 0.9986], ["Si", 0.3348, 0.6676, 0.0007], ["Si", 0.3298, 0.1619, 0.9993], ["Si", 0.4987, 0.5037, 0.9996], ["Si", 0.6655, 0.8357, 0.0014], ["Si", 0.5014, 0.0027, 0.9999], ["Si", 0.6616, 0.3335, 0.9995], ["Si", 0.8302, 0.6684, 0.9997], ["Si", 0.8311, 0.167, 0.9995], ["C", 0.1684, 0.669, 0.0141], ["C", 0.3332, 0.9991, 0.0141], ["C", 0.1649, 0.165, 0.0133], ["C", 0.3289, 0.4972, 0.013], ["C", 0.4994, 0.8352, 0.0144], ["C", 0.4949, 0.3335, 0.0132], ["C", 0.6647, 0.668, 0.0147], ["C", 0.8338, 0.0008, 0.0141], ["C", 0.6661, 0.1689, 0.014], ["C", 0.8316, 0.5005, 0.0125], ["C", 0.9996, 0.8316, 0.0141], ["C", 0.9976, 0.3336, 0.0134], ["Si", 0.1671, 0.6673, 0.0562], ["Si", 0.3334, 0.9997, 0.0561], ["Si", 0.1666, 0.1667, 0.0558], ["Si", 0.3323, 0.499, 0.0557], ["Si", 0.4998, 0.8338, 0.0564], ["Si", 0.4988, 0.3333, 0.0557], ["Si", 0.6663, 0.6668, 0.0564], ["Si", 0.8336, 0.0002, 0.0562], ["Si", 0.6668, 0.1674, 0.056], ["Si", 0.833, 0.4999, 0.0555], ["Si", 0.9999, 0.8328, 0.0562], ["Si", 0.9995, 0.3334, 0.0557], ["C", 0.1667, 0.5, 0.07], ["C", 0.3333, 0.8333, 0.07], ["C", 0.1667, 1.0, 0.07], ["C", 0.3333, 0.3333, 0.07], ["C", 0.5, 0.6667, 0.07], ["C", 0.5, 0.1667, 0.07], ["C", 0.6667, 0.5, 0.07], ["C", 0.8333, 0.8333, 0.07], ["C", 0.6667, 1.0, 0.07], ["C", 0.8333, 0.3333, 0.07], ["C", 0.0, 0.6667, 0.07], ["C", 0.0, 0.1667, 0.07], ["Si", 0.1667, 0.5, 0.1122], ["Si", 0.3333, 0.8333, 0.1122], ["Si", 0.1667, 1.0, 0.1122], ["Si", 0.3333, 0.3333, 0.1122], ["Si", 0.5, 0.6667, 0.1122], ["Si", 0.5, 0.1667, 0.1122], ["Si", 0.6667, 0.5, 0.1122], ["Si", 0.8333, 0.8333, 0.1122], ["Si", 0.6667, 1.0, 0.1122], ["Si", 0.8333, 0.3333, 0.1122], ["Si", 0.0, 0.6667, 0.1122], ["Si", 0.0, 0.1667, 0.1122], ["C", 0.1667, 0.6667, 0.1263], ["C", 0.3333, 0.0, 0.1263], ["C", 0.1667, 0.1667, 0.1263], ["C", 0.3333, 0.5, 0.1263], ["C", 0.5, 0.8333, 0.1263], ["C", 0.5, 0.3333, 0.1263], ["C", 0.6667, 0.6667, 0.1263], ["C", 0.8333, 0.0, 0.1263], ["C", 0.6667, 0.1667, 0.1263], ["C", 0.8333, 0.5, 0.1263], ["C", 0.0, 0.8333, 0.1263], ["C", 0.0, 0.3333, 0.1263], ["Si", 0.1667, 0.6667, 0.1684], ["Si", 0.3333, 0.0, 0.1684], ["Si", 0.1667, 0.1667, 0.1684], ["Si", 0.3333, 0.5, 0.1684], ["Si", 0.5, 0.8333, 0.1684], ["Si", 0.5, 0.3333, 0.1684], ["Si", 0.6667, 0.6667, 0.1684], ["Si", 0.8333, 0.0, 0.1684], ["Si", 0.6667, 0.1667, 0.1684], ["Si", 0.8333, 0.5, 0.1684], ["Si", 0.0, 0.8333, 0.1684], ["Si", 0.0, 0.3333, 0.1684], ["C", 1.0, 0.5, 0.1823], ["C", 0.1667, 0.8333, 0.1823], ["C", 0.0, 0.0, 0.1823], ["C", 0.1667, 0.3333, 0.1823], ["C", 0.3333, 0.6667, 0.1823], ["C", 0.3333, 0.1667, 0.1823], ["C", 0.5, 0.5, 0.1823], ["C", 0.6667, 0.8333, 0.1823], ["C", 0.5, 1.0, 0.1823], ["C", 0.6667, 0.3333, 0.1823], ["C", 0.8333, 0.6667, 0.1823], ["C", 0.8333, 0.1667, 0.1823], ["Si", 1.0, 0.5, 0.2245], ["Si", 0.1667, 0.8333, 0.2245], ["Si", 0.0, 0.0, 0.2245], ["Si", 0.1667, 0.3333, 0.2245], ["Si", 0.3333, 0.6667, 0.2245], ["Si", 0.3333, 0.1667, 0.2245], ["Si", 0.5, 0.5, 0.2245], ["Si", 0.6667, 0.8333, 0.2245], ["Si", 0.5, 1.0, 0.2245], ["Si", 0.6667, 0.3333, 0.2245], ["Si", 0.8333, 0.6667, 0.2245], ["Si", 0.8333, 0.1667, 0.2245], ["C", 0.1667, 0.6667, 0.2385], ["C", 0.3333, 0.0, 0.2385], ["C", 0.1667, 0.1667, 0.2385], ["C", 0.3333, 0.5, 0.2385], ["C", 0.5, 0.8333, 0.2385], ["C", 0.5, 0.3333, 0.2385], ["C", 0.6667, 0.6667, 0.2385], ["C", 0.8333, 0.0, 0.2385], ["C", 0.6667, 0.1667, 0.2385], ["C", 0.8333, 0.5, 0.2385], ["C", 0.0, 0.8333, 0.2385], ["C", 0.0, 0.3333, 0.2385], ["H", 0.1667, 0.6667, 0.2624], ["H", 0.3333, 0.0, 0.2624], ["H", 0.1667, 0.1667, 0.2624], ["H", 0.3333, 0.5, 0.2624], ["H", 0.5, 0.8333, 0.2624], ["H", 0.5, 0.3333, 0.2624], ["H", 0.6667, 0.6667, 0.2624], ["H", 0.8333, 0.0, 0.2624], ["H", 0.6667, 0.1667, 0.2624], ["H", 0.8333, 0.5, 0.2624], ["H", 0.0, 0.8333, 0.2624], ["H", 0.0, 0.3333, 0.2624], ["O", 0.8309, 0.684, 0.6451], ["Al", 0.0735, 0.3202, 0.6873], ["O", 0.4868, 0.329, 0.9209], ["O", 0.1668, 0.6221, 0.7968], ["O", 0.8241, 0.154, 0.9634], ["O", 0.4016, 0.5495, 0.9066], ["Al", 0.0474, 0.0374, 0.7194], ["O", 0.141, 0.1165, 0.9173], ["O", 0.9823, 0.848, 0.9151], ["O", 0.0004, 0.9809, 0.9638], ["Al", 0.9654, 0.8663, 0.8756], ["Al", 0.4865, 0.6232, 0.7649], ["O", 0.0295, 0.5247, 0.9637], ["O", 0.3289, 0.8372, 0.8609], ["O", 0.1912, 0.148, 0.7447], ["Al", 0.4898, 0.8487, 0.6715], ["Al", 0.2793, 0.3369, 0.7442], ["O", 0.4782, 0.9892, 0.649], ["Al", 0.4938, 0.169, 0.9404], ["O", 0.6346, 0.898, 0.6967], ["Al", 0.1787, 0.6722, 0.9475], ["O", 0.7464, 0.1836, 0.7445], ["O", 0.6768, 0.6986, 0.9225], ["O", 0.3704, 0.6974, 0.6495], ["O", 0.8283, 0.0711, 0.7957], ["O", 0.9898, 0.5126, 0.6459], ["O", 0.1526, 0.3445, 0.6514], ["O", 0.9819, 0.6293, 0.8451], ["O", 0.6518, 0.6378, 0.705], ["O", 0.3448, 0.8527, 0.696], ["Al", 0.7324, 0.2378, 0.8438], ["O", 0.215, 0.9007, 0.8132], ["O", 0.3327, 0.1519, 0.647], ["O", 0.9405, 0.653, 0.6912], ["O", 0.7422, 0.5478, 0.764], ["O", 0.1953, 0.557, 0.8563], ["O", 0.5307, 0.7421, 0.858], ["Nb", 0.3658, 0.0311, 0.8736], ["O", 0.1378, 0.2803, 0.8292], ["Al", 0.8126, 0.2137, 0.7809], ["Al", 0.8425, 0.8442, 0.939], ["O", 0.9425, 0.3712, 0.6958], ["O", 0.9733, 0.3684, 0.7732], ["O", 0.5165, 0.0184, 0.9633], ["Al", 0.6451, 0.5095, 0.7309], ["O", 0.9925, 0.1326, 0.695], ["Nb", 0.1938, 0.0294, 0.787], ["O", 0.6461, 0.1622, 0.9189], ["O", 0.8491, 0.8555, 0.6874], ["O", 0.4317, 0.1344, 0.7036], ["Al", 0.8542, 0.0076, 0.6676], ["Al", 0.1557, 0.14, 0.877], ["O", 0.9491, 0.3168, 0.9133], ["Al", 0.1572, 0.9804, 0.9382], ["Nb", 0.6166, 0.6524, 0.837], ["Al", 0.083, 0.3629, 0.8579], ["O", 0.1312, 0.961, 0.6948], ["O", 0.3216, 0.1301, 0.963], ["Al", 0.7957, 0.3304, 0.908], ["O", 0.6345, 0.3289, 0.9635], ["Al", 0.9613, 0.1124, 0.8263], ["O", 0.6473, 0.7831, 0.7564], ["O", 0.2493, 0.41, 0.7773], ["Al", 0.679, 0.6799, 0.6659], ["Nb", 0.3747, 0.6948, 0.888], ["O", 0.1684, 0.8304, 0.9621], ["Al", 0.7883, 0.5398, 0.8595], ["Nb", 0.8558, 0.4638, 0.6787], ["Nb", 0.1424, 0.5044, 0.7581], ["Nb", 0.585, 0.1927, 0.735], ["Al", 0.8113, 0.9044, 0.7787], ["O", 0.3449, 0.2093, 0.8708], ["O", 0.3171, 0.2128, 0.8016], ["O", 0.4124, 0.457, 0.8491], ["O", 0.5336, 0.5306, 0.6481], ["O", 0.0122, 0.998, 0.7988], ["O", 0.5094, 0.532, 0.9632], ["O", 0.6581, 0.8424, 0.9643], ["O", 0.4852, 0.5621, 0.8012], ["O", 0.1798, 0.397, 0.7219], ["O", 0.477, 0.9897, 0.7489], ["Al", 0.6648, 0.0156, 0.9383], ["O", 0.7325, 0.2856, 0.8056], ["O", 0.9776, 0.0289, 0.8602], ["O", 0.3475, 0.0246, 0.9154], ["O", 0.2174, 0.6796, 0.9105], ["O", 0.8319, 0.1392, 0.6477], ["O", 0.8148, 0.7221, 0.8602], ["O", 0.1357, 0.2925, 0.888], ["O", 0.6983, 0.3569, 0.6488], ["O", 0.6756, 0.8346, 0.6459], ["O", 0.1506, 0.8452, 0.6473], ["O", 0.8176, 0.4957, 0.9214], ["Nb", 0.1656, 0.7071, 0.8321], ["O", 0.6801, 0.4939, 0.8262], ["Al", 0.3209, 0.3831, 0.8138], ["O", 0.6832, 0.3826, 0.7115], ["Al", 0.7247, 0.8257, 0.7193], ["O", 0.2026, 0.9072, 0.7545], ["O", 0.5465, 0.2737, 0.7664], ["O", 0.5161, 0.8336, 0.9168], ["O", 0.117, 0.6348, 0.7357], ["O", 0.7319, 0.7975, 0.8113], ["Al", 0.5116, 0.6839, 0.9407], ["Al", 0.6813, 0.4178, 0.7916], ["Al", 0.9852, 0.8193, 0.6695], ["O", 0.8181, 0.6809, 0.9636], ["O", 0.63, 0.5026, 0.8837], ["O", 0.988, 0.9819, 0.6451], ["O", 0.1571, 0.9529, 0.8688], ["O", 0.7888, 0.3774, 0.8701], ["O", 0.3407, 0.6731, 0.9635], ["Al", 0.4387, 0.3963, 0.8844], ["O", 0.3617, 0.6837, 0.754], ["O", 0.1357, 0.3068, 0.9622], ["Nb", 0.3058, 0.8225, 0.7379], ["O", 0.8344, 0.0088, 0.9226], ["Nb", 0.6598, 0.5112, 0.9305], ["Nb", 0.3124, 0.0134, 0.6749], ["Nb", 0.014, 0.1989, 0.9287], ["O", 0.4645, 0.4673, 0.7425], ["O", 0.8963, 0.229, 0.8458], ["O", 0.8943, 0.9364, 0.7422], ["O", 0.5503, 0.1195, 0.8558]]}, "structure_after_r2scan": {"lattice_angstrom": [[9.228, 5.328, 0.0], [-9.228, 5.328, 0.0], [0.0, 0.0, 44.87]], "sites_fractional": [["Si", 0.0001, 0.5025, 0.6098], ["Si", 0.1638, 0.832, 0.61], ["Si", 0.0015, 0.9984, 0.6086], ["Si", 0.1649, 0.337, 0.615], ["Si", 0.3381, 0.6689, 0.6128], ["Si", 0.3345, 0.1672, 0.6104], ["Si", 0.5038, 0.5045, 0.6127], ["Si", 0.6669, 0.8339, 0.6089], ["Si", 0.4978, 0.9988, 0.6112], ["Si", 0.6731, 0.338, 0.6127], ["Si", 0.8321, 0.6688, 0.6082], ["Si", 0.8337, 0.1627, 0.6121], ["C", 0.1701, 0.6681, 0.5975], ["C", 0.3326, 0.9994, 0.5968], ["C", 0.1683, 0.1707, 0.5982], ["C", 0.3333, 0.4996, 0.599], ["C", 0.5009, 0.8355, 0.5966], ["C", 0.5029, 0.3353, 0.5987], ["C", 0.6658, 0.6677, 0.5955], ["C", 0.8346, 0.9997, 0.5958], ["C", 0.6668, 0.1668, 0.5988], ["C", 0.8336, 0.5022, 0.5961], ["C", 0.0007, 0.8325, 0.5951], ["C", 0.999, 0.333, 0.5981], ["Si", 0.1677, 0.6669, 0.5551], ["Si", 0.3332, 0.9996, 0.5546], ["Si", 0.1672, 0.1685, 0.5553], ["Si", 0.3329, 0.4995, 0.556], ["Si", 0.4999, 0.8336, 0.5547], ["Si", 0.5008, 0.334, 0.5556], ["Si", 0.666, 0.6666, 0.5542], ["Si", 0.8333, 0.9999, 0.5543], ["Si", 0.6667, 0.1667, 0.5556], ["Si", 0.8329, 0.4999, 0.5544], ["Si", 0.0001, 0.8328, 0.5538], ["Si", 0.0001, 0.3329, 0.5555], ["C", 0.1667, 0.5, 0.5407], ["C", 0.3333, 0.8333, 0.5407], ["C", 0.1667, 1.0, 0.5407], ["C", 0.3333, 0.3333, 0.5407], ["C", 0.5, 0.6667, 0.5407], ["C", 0.5, 0.1667, 0.5407], ["C", 0.6667, 0.5, 0.5407], ["C", 0.8333, 0.8333, 0.5407], ["C", 0.6667, 1.0, 0.5407], ["C", 0.8333, 0.3333, 0.5407], ["C", 0.0, 0.6667, 0.5407], ["C", 0.0, 0.1667, 0.5407], ["Si", 0.1667, 0.5, 0.4985], ["Si", 0.3333, 0.8333, 0.4985], ["Si", 0.1667, 1.0, 0.4985], ["Si", 0.3333, 0.3333, 0.4985], ["Si", 0.5, 0.6667, 0.4985], ["Si", 0.5, 0.1667, 0.4985], ["Si", 0.6667, 0.5, 0.4985], ["Si", 0.8333, 0.8333, 0.4985], ["Si", 0.6667, 1.0, 0.4985], ["Si", 0.8333, 0.3333, 0.4985], ["Si", 0.0, 0.6667, 0.4985], ["Si", 0.0, 0.1667, 0.4985], ["C", 0.1667, 0.6667, 0.4845], ["C", 0.3333, 0.0, 0.4845], ["C", 0.1667, 0.1667, 0.4845], ["C", 0.3333, 0.5, 0.4845], ["C", 0.5, 0.8333, 0.4845], ["C", 0.5, 0.3333, 0.4845], ["C", 0.6667, 0.6667, 0.4845], ["C", 0.8333, 0.0, 0.4845], ["C", 0.6667, 0.1667, 0.4845], ["C", 0.8333, 0.5, 0.4845], ["C", 0.0, 0.8333, 0.4845], ["C", 0.0, 0.3333, 0.4845], ["Si", 0.1667, 0.6667, 0.4424], ["Si", 0.3333, 0.0, 0.4424], ["Si", 0.1667, 0.1667, 0.4424], ["Si", 0.3333, 0.5, 0.4424], ["Si", 0.5, 0.8333, 0.4424], ["Si", 0.5, 0.3333, 0.4424], ["Si", 0.6667, 0.6667, 0.4424], ["Si", 0.8333, 0.0, 0.4424], ["Si", 0.6667, 0.1667, 0.4424], ["Si", 0.8333, 0.5, 0.4424], ["Si", 0.0, 0.8333, 0.4424], ["Si", 0.0, 0.3333, 0.4424], ["C", 1.0, 0.5, 0.4285], ["C", 0.1667, 0.8333, 0.4285], ["C", 0.0, 0.0, 0.4285], ["C", 0.1667, 0.3333, 0.4285], ["C", 0.3333, 0.6667, 0.4285], ["C", 0.3333, 0.1667, 0.4285], ["C", 0.5, 0.5, 0.4285], ["C", 0.6667, 0.8333, 0.4285], ["C", 0.5, 1.0, 0.4285], ["C", 0.6667, 0.3333, 0.4285], ["C", 0.8333, 0.6667, 0.4285], ["C", 0.8333, 0.1667, 0.4285], ["Si", 1.0, 0.5, 0.3863], ["Si", 0.1667, 0.8333, 0.3863], ["Si", 0.0, 0.0, 0.3863], ["Si", 0.1667, 0.3333, 0.3863], ["Si", 0.3333, 0.6667, 0.3863], ["Si", 0.3333, 0.1667, 0.3863], ["Si", 0.5, 0.5, 0.3863], ["Si", 0.6667, 0.8333, 0.3863], ["Si", 0.5, 1.0, 0.3863], ["Si", 0.6667, 0.3333, 0.3863], ["Si", 0.8333, 0.6667, 0.3863], ["Si", 0.8333, 0.1667, 0.3863], ["C", 0.1667, 0.6667, 0.3722], ["C", 0.3333, 0.0, 0.3722], ["C", 0.1667, 0.1667, 0.3722], ["C", 0.3333, 0.5, 0.3722], ["C", 0.5, 0.8333, 0.3722], ["C", 0.5, 0.3333, 0.3722], ["C", 0.6667, 0.6667, 0.3722], ["C", 0.8333, 0.0, 0.3722], ["C", 0.6667, 0.1667, 0.3722], ["C", 0.8333, 0.5, 0.3722], ["C", 0.0, 0.8333, 0.3722], ["C", 0.0, 0.3333, 0.3722], ["H", 0.1667, 0.6667, 0.3484], ["H", 0.3333, 0.0, 0.3484], ["H", 0.1667, 0.1667, 0.3484], ["H", 0.3333, 0.5, 0.3484], ["H", 0.5, 0.8333, 0.3484], ["H", 0.5, 0.3333, 0.3484], ["H", 0.6667, 0.6667, 0.3484], ["H", 0.8333, 0.0, 0.3484], ["H", 0.6667, 0.1667, 0.3484], ["H", 0.8333, 0.5, 0.3484], ["H", 0.0, 0.8333, 0.3484], ["H", 0.0, 0.3333, 0.3484], ["Si", 0.0026, 0.502, 0.9989], ["Si", 0.1668, 0.8327, 0.0003], ["Si", 0.9987, 0.9958, 0.0005], ["Si", 0.1599, 0.3273, 0.999], ["Si", 0.3346, 0.6667, 0.0008], ["Si", 0.3302, 0.1605, 0.9991], ["Si", 0.4995, 0.5015, 0.9995], ["Si", 0.6655, 0.8336, 0.0014], ["Si", 0.501, 0.0006, 1.0], ["Si", 0.6611, 0.3318, 0.999], ["Si", 0.8304, 0.667, 0.9992], ["Si", 0.8312, 0.1644, 0.9996], ["C", 0.1682, 0.6678, 0.0142], ["C", 0.3333, 0.998, 0.0141], ["C", 0.1654, 0.1638, 0.0132], ["C", 0.3298, 0.4963, 0.0128], ["C", 0.4998, 0.8338, 0.0144], ["C", 0.4953, 0.332, 0.0131], ["C", 0.665, 0.6664, 0.0145], ["C", 0.8337, 0.999, 0.0141], ["C", 0.6663, 0.1678, 0.0137], ["C", 0.8315, 0.499, 0.012], ["C", 0.9994, 0.8306, 0.0139], ["C", 0.9974, 0.3324, 0.0133], ["Si", 0.1671, 0.6672, 0.0562], ["Si", 0.3334, 0.9995, 0.0561], ["Si", 0.1667, 0.1662, 0.0558], ["Si", 0.3324, 0.4988, 0.0557], ["Si", 0.4998, 0.8336, 0.0563], ["Si", 0.4987, 0.333, 0.0556], ["Si", 0.6664, 0.6665, 0.0562], ["Si", 0.8336, 0.9998, 0.0562], ["Si", 0.6668, 0.1673, 0.0558], ["Si", 0.8328, 0.4995, 0.0552], ["Si", 0.9998, 0.8325, 0.0561], ["Si", 0.9993, 0.3332, 0.0556], ["C", 0.1667, 0.5, 0.07], ["C", 0.3333, 0.8333, 0.07], ["C", 0.1667, 1.0, 0.07], ["C", 0.3333, 0.3333, 0.07], ["C", 0.5, 0.6667, 0.07], ["C", 0.5, 0.1667, 0.07], ["C", 0.6667, 0.5, 0.07], ["C", 0.8333, 0.8333, 0.07], ["C", 0.6667, 1.0, 0.07], ["C", 0.8333, 0.3333, 0.07], ["C", 0.0, 0.6667, 0.07], ["C", 0.0, 0.1667, 0.07], ["Si", 0.1667, 0.5, 0.1122], ["Si", 0.3333, 0.8333, 0.1122], ["Si", 0.1667, 1.0, 0.1122], ["Si", 0.3333, 0.3333, 0.1122], ["Si", 0.5, 0.6667, 0.1122], ["Si", 0.5, 0.1667, 0.1122], ["Si", 0.6667, 0.5, 0.1122], ["Si", 0.8333, 0.8333, 0.1122], ["Si", 0.6667, 1.0, 0.1122], ["Si", 0.8333, 0.3333, 0.1122], ["Si", 0.0, 0.6667, 0.1122], ["Si", 0.0, 0.1667, 0.1122], ["C", 0.1667, 0.6667, 0.1263], ["C", 0.3333, 0.0, 0.1263], ["C", 0.1667, 0.1667, 0.1263], ["C", 0.3333, 0.5, 0.1263], ["C", 0.5, 0.8333, 0.1263], ["C", 0.5, 0.3333, 0.1263], ["C", 0.6667, 0.6667, 0.1263], ["C", 0.8333, 0.0, 0.1263], ["C", 0.6667, 0.1667, 0.1263], ["C", 0.8333, 0.5, 0.1263], ["C", 0.0, 0.8333, 0.1263], ["C", 0.0, 0.3333, 0.1263], ["Si", 0.1667, 0.6667, 0.1684], ["Si", 0.3333, 0.0, 0.1684], ["Si", 0.1667, 0.1667, 0.1684], ["Si", 0.3333, 0.5, 0.1684], ["Si", 0.5, 0.8333, 0.1684], ["Si", 0.5, 0.3333, 0.1684], ["Si", 0.6667, 0.6667, 0.1684], ["Si", 0.8333, 0.0, 0.1684], ["Si", 0.6667, 0.1667, 0.1684], ["Si", 0.8333, 0.5, 0.1684], ["Si", 0.0, 0.8333, 0.1684], ["Si", 0.0, 0.3333, 0.1684], ["C", 1.0, 0.5, 0.1823], ["C", 0.1667, 0.8333, 0.1823], ["C", 0.0, 0.0, 0.1823], ["C", 0.1667, 0.3333, 0.1823], ["C", 0.3333, 0.6667, 0.1823], ["C", 0.3333, 0.1667, 0.1823], ["C", 0.5, 0.5, 0.1823], ["C", 0.6667, 0.8333, 0.1823], ["C", 0.5, 1.0, 0.1823], ["C", 0.6667, 0.3333, 0.1823], ["C", 0.8333, 0.6667, 0.1823], ["C", 0.8333, 0.1667, 0.1823], ["Si", 1.0, 0.5, 0.2245], ["Si", 0.1667, 0.8333, 0.2245], ["Si", 0.0, 0.0, 0.2245], ["Si", 0.1667, 0.3333, 0.2245], ["Si", 0.3333, 0.6667, 0.2245], ["Si", 0.3333, 0.1667, 0.2245], ["Si", 0.5, 0.5, 0.2245], ["Si", 0.6667, 0.8333, 0.2245], ["Si", 0.5, 1.0, 0.2245], ["Si", 0.6667, 0.3333, 0.2245], ["Si", 0.8333, 0.6667, 0.2245], ["Si", 0.8333, 0.1667, 0.2245], ["C", 0.1667, 0.6667, 0.2385], ["C", 0.3333, 0.0, 0.2385], ["C", 0.1667, 0.1667, 0.2385], ["C", 0.3333, 0.5, 0.2385], ["C", 0.5, 0.8333, 0.2385], ["C", 0.5, 0.3333, 0.2385], ["C", 0.6667, 0.6667, 0.2385], ["C", 0.8333, 0.0, 0.2385], ["C", 0.6667, 0.1667, 0.2385], ["C", 0.8333, 0.5, 0.2385], ["C", 0.0, 0.8333, 0.2385], ["C", 0.0, 0.3333, 0.2385], ["H", 0.1667, 0.6667, 0.2624], ["H", 0.3333, 0.0, 0.2624], ["H", 0.1667, 0.1667, 0.2624], ["H", 0.3333, 0.5, 0.2624], ["H", 0.5, 0.8333, 0.2624], ["H", 0.5, 0.3333, 0.2624], ["H", 0.6667, 0.6667, 0.2624], ["H", 0.8333, 0.0, 0.2624], ["H", 0.6667, 0.1667, 0.2624], ["H", 0.8333, 0.5, 0.2624], ["H", 0.0, 0.8333, 0.2624], ["H", 0.0, 0.3333, 0.2624], ["O", 0.8296, 0.6847, 0.6451], ["Al", 0.0823, 0.3226, 0.6878], ["O", 0.4915, 0.31, 0.9169], ["O", 0.1887, 0.626, 0.7979], ["O", 0.8238, 0.145, 0.9633], ["O", 0.3915, 0.5509, 0.9121], ["Al", 0.0492, 0.032, 0.7196], ["O", 0.1447, 0.1179, 0.9172], ["O", 0.9909, 0.8482, 0.9151], ["O", 0.0002, 0.9814, 0.9634], ["Al", 0.981, 0.8506, 0.8753], ["Al", 0.4886, 0.6101, 0.7659], ["O", 0.0323, 0.526, 0.9635], ["O", 0.3581, 0.8254, 0.8576], ["O", 0.1931, 0.1413, 0.7446], ["Al", 0.4881, 0.8327, 0.67], ["Al", 0.283, 0.3303, 0.7444], ["O", 0.476, 0.9803, 0.6489], ["Al", 0.4922, 0.1575, 0.9401], ["O", 0.6015, 0.8556, 0.7002], ["Al", 0.1814, 0.6737, 0.9473], ["O", 0.7579, 0.1788, 0.7446], ["O", 0.6783, 0.6916, 0.9213], ["O", 0.3606, 0.6866, 0.6485], ["O", 0.8377, 0.0599, 0.7953], ["O", 0.993, 0.5139, 0.6457], ["O", 0.1545, 0.3407, 0.6513], ["O", 0.9798, 0.5969, 0.8401], ["O", 0.6628, 0.6289, 0.7052], ["O", 0.3377, 0.8399, 0.6948], ["Al", 0.7307, 0.2188, 0.8445], ["O", 0.231, 0.9, 0.8122], ["O", 0.3348, 0.1474, 0.6473], ["O", 0.9411, 0.6506, 0.6912], ["O", 0.7458, 0.532, 0.7646], ["O", 0.1972, 0.5473, 0.8572], ["O", 0.5353, 0.7142, 0.8607], ["Nb", 0.3579, 0.9972, 0.8734], ["O", 0.1401, 0.2703, 0.8302], ["Al", 0.8214, 0.2039, 0.7813], ["Al", 0.8453, 0.8393, 0.9383], ["O", 0.9491, 0.3709, 0.6956], ["O", 0.9819, 0.3636, 0.7761], ["O", 0.5146, 0.0134, 0.9633], ["Al", 0.6512, 0.5007, 0.7313], ["O", 0.0009, 0.1336, 0.6954], ["Nb", 0.2038, 0.0222, 0.786], ["O", 0.6447, 0.1526, 0.919], ["O", 0.8443, 0.8565, 0.6867], ["O", 0.4368, 0.1216, 0.7036], ["Al", 0.8738, 0.0165, 0.6667], ["Al", 0.1553, 0.1532, 0.8782], ["O", 0.9464, 0.3147, 0.9167], ["Al", 0.1606, 0.9805, 0.9384], ["Nb", 0.6231, 0.6371, 0.8379], ["Al", 0.0767, 0.3545, 0.8569], ["O", 0.1303, 0.956, 0.6945], ["O", 0.3233, 0.129, 0.9627], ["Al", 0.7932, 0.3222, 0.9091], ["O", 0.6304, 0.3244, 0.9627], ["Al", 0.969, 0.0966, 0.8258], ["O", 0.6534, 0.766, 0.7579], ["O", 0.257, 0.4044, 0.7778], ["Al", 0.6769, 0.6785, 0.6663], ["Nb", 0.3701, 0.6787, 0.8887], ["O", 0.1692, 0.83, 0.9623], ["Al", 0.8008, 0.5272, 0.8577], ["Nb", 0.861, 0.4624, 0.6782], ["Nb", 0.1488, 0.5026, 0.7597], ["Nb", 0.5943, 0.1844, 0.7344], ["Al", 0.8172, 0.8901, 0.7793], ["O", 0.3221, 0.1656, 0.8682], ["O", 0.3234, 0.2062, 0.8007], ["O", 0.4154, 0.4261, 0.8495], ["O", 0.5325, 0.5299, 0.6482], ["O", 0.0186, 0.9838, 0.7981], ["O", 0.5122, 0.5257, 0.9628], ["O", 0.6584, 0.8373, 0.9641], ["O", 0.4871, 0.5537, 0.803], ["O", 0.1854, 0.3941, 0.7226], ["O", 0.4892, 0.9787, 0.7479], ["Al", 0.6615, 0.0042, 0.9379], ["O", 0.7333, 0.2668, 0.8063], ["O", 0.003, 0.0154, 0.8593], ["O", 0.3399, 0.0107, 0.915], ["O", 0.2196, 0.6867, 0.9099], ["O", 0.8337, 0.1364, 0.6479], ["O", 0.8303, 0.7081, 0.8597], ["O", 0.1203, 0.2892, 0.8888], ["O", 0.7015, 0.356, 0.6489], ["O", 0.6651, 0.8321, 0.6465], ["O", 0.1492, 0.8407, 0.647], ["O", 0.8148, 0.4898, 0.9216], ["Nb", 0.1723, 0.7055, 0.8329], ["O", 0.6804, 0.4743, 0.8262], ["Al", 0.3238, 0.3707, 0.8139], ["O", 0.6874, 0.373, 0.7118], ["Al", 0.7216, 0.8128, 0.7199], ["O", 0.2172, 0.905, 0.7535], ["O", 0.5505, 0.2565, 0.7664], ["O", 0.5201, 0.8319, 0.9167], ["O", 0.1221, 0.6297, 0.7371], ["O", 0.7394, 0.7882, 0.8131], ["Al", 0.5114, 0.6821, 0.9411], ["Al", 0.6844, 0.3997, 0.7916], ["Al", 0.9847, 0.8156, 0.6694], ["O", 0.8195, 0.6791, 0.963], ["O", 0.638, 0.4944, 0.8819], ["O", 0.9926, 0.9797, 0.6448], ["O", 0.152, 0.8685, 0.8662], ["O", 0.7919, 0.3625, 0.8705], ["O", 0.3415, 0.6741, 0.9637], ["Al", 0.4624, 0.347, 0.8782], ["O", 0.3683, 0.6732, 0.7533], ["O", 0.1356, 0.3035, 0.9626], ["Nb", 0.3187, 0.816, 0.7367], ["O", 0.8345, 0.0029, 0.922], ["Nb", 0.656, 0.5041, 0.9296], ["Nb", 0.3133, 0.0057, 0.6745], ["Nb", 0.0093, 0.1932, 0.9304], ["O", 0.47, 0.4571, 0.7432], ["O", 0.8934, 0.2069, 0.8462], ["O", 0.8952, 0.9264, 0.7419], ["O", 0.5465, 0.1105, 0.8572]]}, "definitions": "The barrier for holes is the channel's valence edge less the insulator's, and that for electrons is the insulator's conduction edge less the channel's. By our own rule, the glass's valence edge passes over one filled level for every 20 anions, which in oxides usually puts it 0.2 to 0.7 eV under the highest, and with nitrogen can put it further. Its conduction edge passes over up to as many empty levels that are spread over fewer than ten atoms.", "run_times": ["r²SCAN and HSE06 on the channel's crystal (8 atoms): 8 s on 16 vCPUs (Intel Xeon).", "melt, quench and vibrations of the glass with PET-MAD, 6 runs (112 atoms): 2,189 to 4,916 s each on 4 vCPUs (AMD EPYC).", "r²SCAN relaxation of the glass in the DFT code, 6 runs (112 atoms): 214 to 673 s each on 16 vCPUs (AMD EPYC, Intel Xeon).", "levels of the glass in the DFT code, once with HSE06 and twice with dielectric-dependent PBE0, 6 runs (112 atoms): 176 to 560 s each on 16 vCPUs (AMD EPYC, Intel Xeon).", "melt and quench of the insulator on the channel with PET-MAD, 10 runs (292 atoms): 1,236 to 1,705 s each on 16 vCPUs (AMD EPYC, Intel Xeon).", "r²SCAN relaxation of the stack in the DFT code, 10 runs (388 atoms): 157 to 416 s each on 16 vCPUs (AMD EPYC, Intel Xeon)."]}